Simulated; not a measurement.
{"formula": "RbGe3As3", "space_group": "Pnma", "property": "refractive index and optical absorption", "method": {"name": "r²SCAN+rVV10 by independent particles, moved to HSE06's gap, without excitons, local fields, phonons or spin–orbit coupling", "program": "dft", "known_error": "In our tests on 54 crystals with direct gaps over 1.2 eV, it missed the refractive index measured below the gap by 3% on average, while Abbe numbers were about a quarter too high, and absorption near the edge was often only half the measured."}, "notes": ["The onsets share the error of HSE06's gap. In our tests on 150 semiconductors to which it gave 1 to 4 eV, HSE06 missed the measured gap by 0.3 eV on average, and was up to about 1 eV too narrow in ionic ones.", "Coordinates of k are in the reciprocal axes of the conventional cell."], "caution": "Some of these results are doubtful; see the notes after them.", "structure": {"cell": {"a": 9.999, "b": 3.823, "c": 19.118}, "sites": [["Rb", "4c", 0.2265, 0.25, 0.0424], ["Ge", "4c", 0.0181, 0.25, 0.6336], ["Ge", "4c", 0.311, 0.25, 0.342], ["Ge", "4c", 0.4117, 0.25, 0.7446], ["As", "4c", 0.0409, 0.25, 0.8663], ["As", "4c", 0.1156, 0.25, 0.4164], ["As", "4c", 0.2406, 0.25, 0.2209]], "relaxed_in": "r²SCAN+rVV10", "starting_structure": "a calculated one from the Materials Project"}, "values": {"refractive_index_at_long_wavelengths": 3.32, "electronic_permittivity": 11.0, "refractive_index_at_589_nm": 3.95, "refractive_index_at_589_nm_by_polarisation": {"along a": 3.85, "along b": 4.41, "along c": 3.6}, "birefringence_at_long_wavelengths": 0.346, "birefringence_at_589_nm": 0.808, "abbe_number": null, "onset_of_direct_absorption_at_1_per_μm_eV": 1.44, "onset_above_band_gap_eV": 0.21, "onset_of_direct_absorption_at_10_per_μm_eV": 2.26, "direct_absorption_at_589_nm_per_μm": 9.1, "efficiency_of_an_ideal_solar_cell_0.5_μm_thick_by_direct_absorption_percent": 27.5}, "ground_state": {"method": "r²SCAN+rVV10", "program": "dft", "energy_above_hull_meV_per_atom": 0, "magnetic_order": "none"}, "notes_on_the_results": {"notes": ["Every transition is moved up by 0.26 eV, which makes the least direct gap 1.34 eV, as in HSE06. The band gap in HSE06 is 1.23 eV, and without phonons nothing is absorbed between the two.", "The transition across r²SCAN+rVV10's least direct gap, at a point near k = (0.22, 0, 0), is weak: its Kane energy 2|p|²/m is 0.10 eV, as a mean over polarisations (0.00 along a, 0.00 along b and 0.31 along c). The first transition at that point whose mean Kane energy is 1 eV or more lies 0.48 eV higher.", "Some polarisation reaches 1 per μm at 1.35 eV, and at 1.60 eV all of them do, a spread of 0.25 eV. By axis, it is first reached at 1.41 eV along a, 1.60 eV along b and 1.35 eV along c.", "Up to 8 eV, the mean ε₂, smoothed by 0.1 eV, has a peak of 18 at 4.5 eV.", "Light of 589 nm lies above the direct gap, so the index there is the real part of a complex one, which we haven't tested and which can change fast with the wavelength. The mean index rises by 0.2844 from 656 to 486 nm, for an Abbe number of 10.4, which doesn't count, since the crystal absorbs at or near those wavelengths.", "Sunlight (AM1.5G) offers 38.7 mA/cm² above the band gap of 1.23 eV, of which a film 500 nm thick on a mirror, with no reflection at its front, absorbs 32.2 by direct transitions. With only the radiative loss of a perfect absorber with that gap, a film's efficiency would be 27.5%.", "The remaining notes are on the crystal's structure and ground state.", "At its size, the gap in r²SCAN+rVV10 is typically 20 to 40% too narrow, by our tests, and can be under half the real one."]}, "run_times": {"this_property": ["HSE06 single point with band energies (28 atoms, 18 k-points, bands at 9 k-points): 62 s on 32 vCPUs (AMD EPYC).", "r²SCAN+rVV10 single point with independent-particle optics (28 atoms, 20 k-points, 10-point k-mesh for the optics, 324 bands, k·p interpolation between the k-points): 2.7 min on 4 vCPUs (AMD EPYC).", "r²SCAN+rVV10 single point with independent-particle optics (28 atoms, 20 k-points, 1 k-point for the optics, 42 empty bands): 94 s on 4 vCPUs (AMD EPYC).", "Together these used 50 vCPU-minutes."]}}